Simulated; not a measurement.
{"series": "A molecule parts over two of the surface's atoms (the proton's relay: none; the surface: bare zinc-blende ZnS(110); the atoms to which its halves are drawn: Zn and S)", "what_changes": "the etchant", "about": "These values are gathered from the members' own records, and the series may have further members that aren't given here. A pair of members is compared in the methods that have both. The methods disagree on it if two put it in opposite orders, each by more than any stated margin, and it's otherwise too close to tell if one is within that margin. Signs are counted likewise. A percentage is null where the mean size is within the margin. Agreement between methods doesn't show that they're right.", "quantities": [{"quantity": "the adsorption energy, in eV", "methods_and_checks": ["Plane-wave PAW DFT on slabs in the DFT code, with no zero-point terms. A learned potential proposed the structures, r²SCAN+rVV10 converged them, and any other method is a single point on those. This sort of step hasn't been checked against measurements. Where 17 saddles from the same search were set against experiments, mostly for small molecules on silicon and metals, r²SCAN+rVV10's energy from the gas was off by 0.38 eV on average (70% of their mean size), and too low in 16. RPBE has no dispersion term, so can put a state that dispersion binds, as it does a large adsorbed molecule, far too high. The methods' agreement is therefore also counted without it."], "members": [{"member": "HBr", "r²SCAN+rVV10": -0.43, "HSE06-D3(BJ)": -0.47, "rev-vdW-DF2": -0.35, "RPBE": 0.05, "ωB97M-V": -0.42}, {"member": "HF", "r²SCAN+rVV10": -0.64, "HSE06-D3(BJ)": -0.55, "rev-vdW-DF2": -0.52, "RPBE": -0.23, "ωB97M-V": -0.58}], "agreement": {"margin": 0.03, "all methods but RPBE": {"on_each_member's_sign": {"agree": 2, "disagree": 0}, "on_each_pair's_order": {"agree": 1, "disagree": 0}}, "all methods": {"on_each_member's_sign": {"agree": 1, "disagree": 1}, "on_each_pair's_order": {"agree": 1, "disagree": 0}}, "HSE06-D3(BJ) against r²SCAN+rVV10": {"on_each_member's_sign": {"agree": 2, "disagree": 0}, "on_each_pair's_order": {"agree": 1, "disagree": 0}, "mean_difference": 0.025, "mean_absolute_difference_as_percent_of_the_mean_size": 12.1, "mean_absolute_difference_in_changes_between_members_as_percent_of_their_mean_size": 61.9}, "rev-vdW-DF2 against r²SCAN+rVV10": {"on_each_member's_sign": {"agree": 2, "disagree": 0}, "on_each_pair's_order": {"agree": 1, "disagree": 0}, "mean_difference": 0.1, "mean_absolute_difference_as_percent_of_the_mean_size": 18.7, "mean_absolute_difference_in_changes_between_members_as_percent_of_their_mean_size": 19.0}, "ωB97M-V against r²SCAN+rVV10": {"on_each_member's_sign": {"agree": 2, "disagree": 0}, "on_each_pair's_order": {"agree": 1, "disagree": 0}, "mean_difference": 0.035, "mean_absolute_difference_as_percent_of_the_mean_size": 6.5, "mean_absolute_difference_in_changes_between_members_as_percent_of_their_mean_size": 23.8}, "RPBE against r²SCAN+rVV10": {"on_each_member's_sign": {"agree": 1, "disagree": 1}, "on_each_pair's_order": {"agree": 1, "disagree": 0}, "mean_difference": 0.445, "mean_absolute_difference_as_percent_of_the_mean_size": 83.2, "mean_absolute_difference_in_changes_between_members_as_percent_of_their_mean_size": 33.3}}}, {"quantity": "the reaction energy, in eV", "methods_and_checks": ["Plane-wave PAW DFT on slabs in the DFT code, with no zero-point terms. A learned potential proposed the structures, r²SCAN+rVV10 converged them, and any other method is a single point on those. This sort of step hasn't been checked against measurements. Where 17 saddles from the same search were set against experiments, mostly for small molecules on silicon and metals, r²SCAN+rVV10's energy from the gas was off by 0.38 eV on average (70% of their mean size), and too low in 16. RPBE has no dispersion term, so can put a state that dispersion binds, as it does a large adsorbed molecule, far too high. The methods' agreement is therefore also counted without it."], "members": [{"member": "HBr", "note": "Its path ends as Br (on 1 Zn) + H (on 1 S).", "r²SCAN+rVV10": -0.67, "HSE06-D3(BJ)": -0.72, "rev-vdW-DF2": -0.59, "RPBE": -0.12, "ωB97M-V": -0.51}, {"member": "HF", "note": "Its path ends as F (on 1 Zn) + H (on 1 S), with the surface's Zn49–S60 parted. It's to the lowest product found, which is at another bond or site than the path. The path's own is +0.26 eV in r²SCAN+rVV10.", "r²SCAN+rVV10": 0.12, "HSE06-D3(BJ)": 0.26, "rev-vdW-DF2": 0.17, "RPBE": 0.44, "ωB97M-V": 0.19}], "agreement": {"margin": 0.03, "all methods but RPBE": {"on_each_member's_sign": {"agree": 2, "disagree": 0}, "on_each_pair's_order": {"agree": 1, "disagree": 0}}, "all methods": {"on_each_member's_sign": {"agree": 2, "disagree": 0}, "on_each_pair's_order": {"agree": 1, "disagree": 0}}, "HSE06-D3(BJ) against r²SCAN+rVV10": {"on_each_member's_sign": {"agree": 2, "disagree": 0}, "on_each_pair's_order": {"agree": 1, "disagree": 0}, "mean_difference": 0.045, "mean_absolute_difference_as_percent_of_the_mean_size": 24.1, "mean_absolute_difference_in_changes_between_members_as_percent_of_their_mean_size": 24.1}, "rev-vdW-DF2 against r²SCAN+rVV10": {"on_each_member's_sign": {"agree": 2, "disagree": 0}, "on_each_pair's_order": {"agree": 1, "disagree": 0}, "mean_difference": 0.065, "mean_absolute_difference_as_percent_of_the_mean_size": 16.5, "mean_absolute_difference_in_changes_between_members_as_percent_of_their_mean_size": 3.8}, "ωB97M-V against r²SCAN+rVV10": {"on_each_member's_sign": {"agree": 2, "disagree": 0}, "on_each_pair's_order": {"agree": 1, "disagree": 0}, "mean_difference": 0.115, "mean_absolute_difference_as_percent_of_the_mean_size": 29.1, "mean_absolute_difference_in_changes_between_members_as_percent_of_their_mean_size": 11.4}, "RPBE against r²SCAN+rVV10": {"on_each_member's_sign": {"agree": 2, "disagree": 0}, "on_each_pair's_order": {"agree": 1, "disagree": 0}, "mean_difference": 0.435, "mean_absolute_difference_as_percent_of_the_mean_size": 110.1, "mean_absolute_difference_in_changes_between_members_as_percent_of_their_mean_size": 29.1}}}]}